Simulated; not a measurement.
{"formula": "Mg3Au4Al2", "space_group": "C2/m", "property": "optical response and colour of a metal", "method": {"name": "r²SCAN", "program": "dft", "known_error": "In our tests on 21 metals, its reflectance near 633 nm missed the measured one by 4 percentage points in the median, but by 19 to 28 in copper, TiN and AuAl₂, and in an earlier test by 38 in VN."}, "notes": ["The spectrum is that of independent particles, without local fields or spin–orbit coupling. The free electrons' damping isn't calculated, but taken as 0.1 eV. The transitions between bands are smeared by 0.1 eV, and their lifetimes, which would smooth peaks and dips, are left out.", "A reflectance is a flat surface's at normal incidence, and the colour is that of its mirror reflection in daylight. They and ε are means over polarisations. The film is free-standing and has that mean ε, and the sunlight is AM1.5G. The sphere is far smaller than the wavelength, and a value for a range is a mean over photon energy.", "r²SCAN puts the filled d bands of Au too high, so any transitions from them begin too low, in a true metal by some tenths of an eV.", "The lowest plasmon is taken as the first energy at which ε₁ rises through zero with an ε₂ under 2, or under 5 if that zero is sharp. The strongest peak of energy loss can lie far higher. Over 8 eV ε₁ often grazes zero, so the plasmon can be many eV wide, and another zero could have counted. Its energy hasn't been tested against measurement."], "structure": {"cell": {"a": 10.406, "b": 4.38, "c": 8.394, "beta": 123.01}, "sites": [["Mg", "2a", 0, 0, 0], ["Mg", "4i", 0.3506, 0, 0.3118], ["Au", "4i", 0.0647, 0, 0.3882], ["Au", "4i", 0.2902, 0, 0.9297], ["Al", "4i", 0.3538, 0, 0.6818]], "relaxed_in": "r²SCAN", "starting_structure": "a calculated one from the Alexandria database"}, "values": {"unscreened_plasma_energy_of_free_electrons_eV": 6.79, "least_unscreened_plasma_energy_over_polarisations_eV": 6.28, "polarisation_of_plasmon_and_onset": "in the direction in which the crystal conducts best", "lowest_plasmon_eV": 13.57, "interband_onset_eV": null, "reflectance_percent": {"450 nm": 66, "550 nm": 65, "633 nm": 70, "650 nm": 72}, "permittivity_at_633_nm": {"ε1": -13, "ε2": 14}, "interband_ε2": {"0.5 eV": 85, "0.75 eV": 59, "1 eV": 43, "1.25 eV": 28, "1.5 eV": 20, "2 eV": 14, "3 eV": 10, "5 eV": 3.5}, "plasmonic_quality_−ε1/ε2_at_633_nm": 0.88, "colour_CIELAB": {"L*": 85, "a*": 2, "b*": 0, "C*": 2}, "sunlight_absorbed_by_an_opaque_piece_percent": 24, "daylight_through_a_10_nm_film_percent": 24, "width_of_hyperbolic_range_eV": 0.0, "absorption_of_a_small_sphere_in_water_um2_per_um3": {"400 to 700 nm": 15, "700 to 1350 nm": 2.7}, "mean_interband_ε2_from_800_to_2500_nm": 44}, "ground_state": {"method": "r²SCAN", "program": "dft", "energy_above_hull_meV_per_atom": 70, "magnetic_order": "none"}, "notes_on_the_results": {"notes": ["The free electrons' plasma energy is 6.79 eV (7.1 along b, 6.9 at 53° from a and 6.3 at 20° from c). The plasmon is given for light polarised in the direction in which the crystal conducts best. That polarisation's ε₁ first rises through zero at 9.05 eV, but with an ε₂ of 2.1 that is too damped to count as a plasmon. With such a loss a zero counts only if its width is under a fifth of its energy, and this one's width is more than that energy. The lowest zero that is sharp, or has little loss, is the plasmon at 13.57 eV.", "For light polarised in the direction in which the crystal conducts best, the ε₂ of the transitions between bands is already over 1 at 0.3 eV, the lowest energy that is looked at, so no onset is given. A clear window, in which it stays under 1 just above the plasmon, is looked for only where the plasmon lies under 5 eV.", "At 633 nm, depending on the polarisation, the reflectance runs from 65 to 75%, a contrast of 10 points.", "The absorption of a small sphere of it in water has no strong, clear peak between 0.5 and 5 eV, but rises to 147 μm² per μm³ by 5 eV. The sphere's plasmon needs ε₁ near −3.5 and a small ε₂."]}, "run_times": {"this_property": ["r²SCAN single point with independent-particle optics (9 atoms, 400 k-points, 200-point k-mesh for the optics, 106 bands, k·p interpolation between the k-points): 2.1 min on 4 vCPUs (Intel Xeon)."]}}